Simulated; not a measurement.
{"step": "Ta(CH3)3Cl* + AlH(CH3)2Cl* → Ta(CH3)4Cl* + AlH(CH3)Cl*", "face": "Al₃Ta(110)", "about": "Part of a network of reactions for the thermal atomic layer deposition of Al3Ta on itself. The slab was cut from the crystal at rev-vdW-DF2's lattice (a = 3.846, c = 8.550 Å), and is 8.1 Å thick, with its lowest 57% of atoms held and Al outermost. In rev-vdW-DF2 it had the lowest surface energy of 23 endings of 9 low-index faces that aren't polar, each in its smallest cell, at chemical potentials midway between those of the film's equilibria with its two neighbouring solids. In rev-vdW-DF2's tests of this slab with Cl, CO and an adatom, a finer k-mesh than the energies' moved an energy of adsorption by up to 0.01 eV (0.7%), a wider cell (where the site was the same) by 0.01 eV (0.6%), and more held layers by 0.04 eV (2.3%), where the percentages are of those energies' mean size.", "method": "Plane-wave PAW DFT in our DFT code. rev-vdW-DF2 made the structures and vibrations, from starts that learned potentials proposed, and r²SCAN+rVV10, optB88-vdW and RPBE are single points on those structures. optB88-vdW is close kin to rev-vdW-DF2, so their agreement shows little, and RPBE has no dispersion, so it binds large fragments too weakly. A star marks what is adsorbed. Each fragment is alone in its cell on a clean face, where a film that grows is crowded and rough. Energies are electronic, with no zero-point energy unless they say so. The slab is Al66Ta18, with its lowest 48 atoms held, in a cell of 1.40 nm² by 27.5 Å, with a dipole correction. Its k-mesh is 2×2 shifted for structures and 3×3 for energies, which are extrapolated from a Gaussian smearing of 0.2 eV. Each energy had a search for lower electronic states. rev-vdW-DF2's also tested for a magnet, and the other methods have spin only where it found one. Wavenumbers are with the slab held still, so by the reduced mass the stretch of a bond to one of its atoms is too low, by up to about half where that atom is much the lighter. Reactants and products are each at their lowest found, and apart, from runs that aren't among those timed here. Atoms count as bonded within 1.22 times the sum of their covalent radii plus 0.1 Å, and hollows of different stacking aren't told apart.", "search": "The learned potential PET-MAD began 36 scans and 80 guesses with the bonds half made, and refined the lowest, which it also tried at 24 other places. Another learned potential climbed from 32 copies of the lowest tops. DFT tried 3 of the lowest paths, and a lower one may exist. Moves between sites and conformers are taken to be faster than the step. One calculator jumped between all these structures, which is the likely cause of any warning on its trajectory's energy.", "known_errors": ["Against 15 barriers of small molecules on Ru, Rh, Ir and NiAl, derived from measurements (three are those of functionals that match molecular beams, one of them RPBE), the mean absolute error was 0.41 eV (46% of the mean size) in rev-vdW-DF2, 0.50 (55%) in r²SCAN+rVV10, 0.35 (39%) in optB88-vdW and 0.16 (18%) in RPBE. On average rev-vdW-DF2 put the 7 from the gas 0.56 eV (77%) too low, the 5 splittings on the surface 0.29 eV (31%) too low and the 3 recombinations 0.28 eV (22%) too high. In rev-vdW-DF2, 29 differences between them of over 0.2 eV (0.87 on average) were 58% off, and 86% had the right sign. So rev-vdW-DF2 missed our pass mark (0.2 eV and 25%, with differences under 50% off and 85% right in sign). RPBE met it. Trends between faces are barely tested. No measured case had a halogen, a precursor or a large ligand, or was on Mo or a silicide.", "In all 26 whole reactions that were checked against tabulated enthalpies (of metal halides, carbonyls and RuO₄), all four methods put the way from the gaseous precursor to the film too far uphill, by a mean 1.6 to 1.9 eV a molecule (47% to 57% of the mean size). Their spread doesn't show this error, and how it's shared among the steps is unknown.", "A random 162 steps were searched again on PET-MAD alone, about three times as hard and from another seed. In rev-vdW-DF2 its top was over 0.1 eV lower (about 14% of a typical barrier) in 24, and that much higher in 11. Only 10 of the lower ones were converged saddles that lead to the products, and those were at most 0.5 eV lower.", "As a test of the program alone, VASP made r²SCAN+rVV10 single points on the same structures for 1099 steps of smaller fragments without spin. Its barriers differed from our DFT code's by a mean 0.004 eV (0.6% of their mean size), and by at most 0.03."], "outcome": "The top is a saddle that was converged on DFT's forces, with a negative curvature along its mode. DFT relaxations from its two sides gave the structures before and after it. Those could stop at 0.05 eV/Å, so either may be a shelf and no true minimum.", "top_above_the_reactants_eV": {"rev-vdW-DF2": 1.95, "r²SCAN+rVV10": 2.03, "optB88-vdW": 1.98, "RPBE": 2.38, "range": "0.43 eV, 21% of their mean size (0.08 eV without RPBE)"}, "reaction_energy_eV": {"rev-vdW-DF2": 0.49, "r²SCAN+rVV10": 0.39, "optB88-vdW": 0.62, "RPBE": 0.95, "range": "0.56 eV, 91% of their mean size (0.23 eV without RPBE)", "signs": "agree"}, "rates": {"about": "By transition-state theory, at kT/h over the highest in free energy of the top and the two sides, with no tunnelling, diffusion or count of equivalent paths. Where two fragments meet, a constant is per site, and is to be multiplied by both coverages. The adsorbate's atoms vibrate harmonically on a rigid slab, with imaginary modes and those under 50 cm⁻¹ raised to that, which understates the entropy of what is loosely bound.", "°C": [200, 300, 400], "forward": {"rev-vdW-DF2_zero_point_change_to_the_top_eV": 0.03, "rev-vdW-DF2_prefactor_over_the_top_at_300_°C_per_s": "2.3e+11", "log10_rate_constant_per_s": {"rev-vdW-DF2": [-9.7, -6.1, -3.5], "r²SCAN+rVV10": [-10.5, -6.7, -4.1], "optB88-vdW": [-10.0, -6.3, -3.7], "RPBE": [-14.2, -9.8, -6.7], "range": [4.5, 3.7, 3.2], "range_without_RPBE": [0.8, 0.6, 0.6]}}, "backward": {"rev-vdW-DF2_zero_point_change_to_the_top_eV": -0.04, "rev-vdW-DF2_prefactor_over_the_top_at_300_°C_per_s": "2.9e+13", "log10_rate_constant_per_s": {"rev-vdW-DF2": [-1.6, 1.0, 2.9], "r²SCAN+rVV10": [-3.6, -0.6, 1.6], "optB88-vdW": [-0.5, 1.9, 3.7], "RPBE": [-1.3, 1.3, 3.2], "range": [3.1, 2.5, 2.1], "range_without_RPBE": [3.1, 2.5, 2.1]}}}, "in_rev-vdW-DF2": {"apart": {"Ta(CH3)3Cl*": "Ta to 4 Al and 1 Ta; C to 1 Al (×3); Cl to 1 Al", "AlH(CH3)2Cl*": "Cl to 1 Al; H to 1 Al", "AlH(CH3)Cl*": "Al to 3 Al and 1 Ta; Cl to 1 Al; H to 1 Al", "Ta(CH3)4Cl*": "Ta to 4 Al and 1 Ta; C to 1 Al (×3); Cl to 1 Al"}, "along_the_path": {"before": {"eV_against_the_top_on_the_structures_mesh": -1.92, "parting_Al15–C16_Å": 1.97, "forming_Ta1–C16_Å": 5.75, "bonded": "Ta to 4 Al and 1 Ta; C to 1 Al (×3); Cl to 1 Al (×2); H to 1 Al"}, "top": {"eV_against_the_top_on_the_structures_mesh": 0.0, "parting_Al15–C16_Å": 3.21, "forming_Ta1–C16_Å": 3.27, "bonded": "Ta to 4 Al and 1 Ta; C to 1 Al (×3); Cl to 1 Al (×2); Al to 2 Al; H to 1 Al"}, "after": {"eV_against_the_top_on_the_structures_mesh": -1.23, "parting_Al15–C16_Å": 5.7, "forming_Ta1–C16_Å": 2.52, "bonded": "Ta to 4 Al and 1 Ta; C to 1 Al (×3); Cl to 1 Al (×2); Al to 3 Al and 1 Ta; H to 1 Al"}}, "at_the_top": {"bonds_to_the_slab_Å": {"Ta1–Ta(s)": [2.69], "Ta1–Al(s)": [2.85, 2.95, 2.98, 3.06], "C6–Al(s)": [2.27], "C10–Al(s)": [2.13], "Cl14–Al(s)": [2.41], "Al15–Al(s)": [2.69, 2.92], "C16–Al(s)": [2.06], "Cl24–Al(s)": [2.84], "H25–Al(s)": [1.84]}, "own_bonds_Å": {"Ta1–C2": 2.24, "Ta1–C6": 2.35, "Ta1–C10": 2.46, "Ta1–Cl14": 2.55, "Al15–C20": 1.96, "Al15–Cl24": 2.21, "Al15–H25": 1.71}, "bader_charge_e": -2.62, "bader_charges_e": {"Ta1": 1.12, "C2": -0.43, "C6": -0.67, "C10": -0.71, "Cl14": -0.74, "Al15": 1.89, "C16": -0.63, "C20": -0.69, "Cl24": -0.84}, "work_function_eV": {"clean": 4.01, "with_it": 4.02}, "d_band_centre_of_the_bonded_atoms_when_clean_eV": 0.47, "largest_move_of_a_slab_atom_Å": 0.26, "wavenumbers_cm-1": "87i 47 51 59 73 78 82 91 119 131 141 146 149 162 167 185 192 224 230 245 282 289 334 356 366 374 382 387 391 439 445 478 503 526 584 616 637 639 675 680 702 713 719 1048 1114 1175 1182 1197 1217 1337 1339 1348 1361 1369 1376 1393 1395 1402 1403 1407 2805 2821 2848 2888 2925 2935 2956 2958 2972 2996 3005 3012 3021 3028 3066", "structure_Å": "Ta1 0.00 0.00 1.52; C2 2.01 0.39 2.42; H3 2.57 1.32 2.22; H4 1.74 0.44 3.50; H5 2.74 -0.43 2.32; C6 -1.61 1.51 2.32; H7 -1.66 2.62 2.39; H8 -1.09 1.25 3.27; H9 -2.62 1.11 2.41; C10 0.94 -2.16 2.25; H11 0.37 -3.09 2.30; H12 0.60 -1.59 3.14; H13 2.00 -2.38 2.45; Cl14 -1.92 -1.47 2.33; Al15 0.05 6.17 2.57; C16 0.86 3.11 2.05; H17 1.82 3.62 2.22; H18 0.60 2.59 2.97; H19 0.09 3.88 1.85; C20 0.53 5.44 4.32; H21 -0.19 4.67 4.65; H22 0.50 6.25 5.06; H23 1.54 5.00 4.34; Cl24 -1.87 7.24 2.83; H25 1.40 6.99 1.90; Ta(s) -0.17 0.04 -1.16; Al(s) -1.58 2.10 0.12; Al(s) 1.20 -2.18 0.14; Al(s) 1.25 2.32 0.19; Al(s) -1.62 -2.12 0.03; Al(s) 1.18 6.50 0.14; Al(s) -1.52 6.45 0.13"}}, "run_times": ["a search for a fragment's poses with the learned potential PET-MAD (98 atoms): 1,256 s on 16 vCPUs (Intel Xeon).", "a search for a step's saddles with the learned potential PET-MAD (109 atoms): 4,581 s on 16 vCPUs (AMD EPYC).", "rev-vdW-DF2 search for a saddle and its ends in our DFT code, with the learned potential PET-MAD choosing the steps, 2 runs (109 atoms): 1,053 to 1,667 s each on 16 vCPUs (AMD EPYC).", "rev-vdW-DF2 relaxation of a slab in our DFT code (84 atoms): 35 s on 16 vCPUs (AMD EPYC).", "rev-vdW-DF2 single point on a slab in our DFT code, with a search for lower electronic states, 3 runs (84 to 109 atoms): 17 to 758 s each on 16 vCPUs (AMD EPYC, Intel Xeon).", "r²SCAN+rVV10 single point on a slab in our DFT code, with a search for lower electronic states, 2 runs (84 to 109 atoms): 101 to 151 s each on 16 vCPUs (AMD EPYC).", "optB88-vdW single point on a slab in our DFT code, with a search for lower electronic states, 2 runs (84 to 109 atoms): 38 to 74 s each on 16 vCPUs (AMD EPYC).", "RPBE single point on a slab in our DFT code, with a search for lower electronic states, 2 runs (84 to 109 atoms): 43 to 89 s each on 16 vCPUs (AMD EPYC, Intel Xeon).", "searches for saddles and their ends with a learned potential, and not DFT (109 atoms): 24 s on one shared H100.", "rev-vdW-DF2 force constants of an adsorbate by finite differences in our DFT code, 5 runs (109 atoms): 438 to 893 s each on 16 vCPUs (AMD EPYC, Intel Xeon)."]}